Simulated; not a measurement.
{"what": "the P 2p, Si 2p and O 1s XPS lines at a defect", "defect": "a dangling bond on Si, backed by three Si", "passivant": "P in place of the Si", "place": "0.6 Å into the Si from interface 1, the upper (001) face of Si under HfO₂", "stack": "HfO₂ on Si(001)", "series": ["XPS lines: one dangling bond's passivants (at H111, a dangling bond on Si, backed by three Si) in a stack of HfO₂ on Si(001), by the passivant", "XPS lines: P in place of the Si on the dangling bonds in a stack of HfO₂ on Si(001)"], "model": "The clean cell has 237 atoms and is 10.9 × 10.9 Å in the plane. It repeats 17 Å of Si and 14 Å of amorphous HfO₂, with no vacuum. The cell is a periodic stack of 17 Å of Si(001), at its own r²SCAN lattice in the plane, and 14 Å of amorphous HfO₂, of about 10.0 g/cm³. The channel's two faces have 24 Si–O and 4 Si–H bonds, and 2 Si–Si between their own atoms. The film has just enough oxygen to close every shell. The learned potentials NEP89 and PET-MAD melted the film and cooled it over about 160 ps, with restraints that kept the faces' chosen bonds, the layers and a small dipole, and kept it from crystallising. It was chosen from several such quenches for a clean gap and a weak field in the channel, in r²SCAN. r²SCAN made and undid 24 defects in it, to let it settle, and relaxed its atoms and its period. A real interface has many local structures, and this is only one model.", "method": "XPS binding energies by ΔSCF in VASP 6.6.1, with plane waves to 420 eV and PAW potentials, in the screened hybrid HSE06, the meta-GGA r²SCAN and the GGA PBEsol, each self-consistent. A binding energy is the total energy with one core electron taken from one atom, less the ground state's, with the atoms held. The valence electrons relax about the hole. The hole is spherical and has no spin, and the other core electrons are frozen, so there are no multiplets, spin–orbit splittings, satellites or widths. The structures were relaxed beforehand in our DFT code's HSE06. The runs have the one k-point (¼, ¼, ¼). The electron leaves the cell, and the hole's periodic images are removed by this study's own solution of Komsa and Pasquarello's model, with the layers' calculated optical permittivities. That leaves a lone hole at its nearest interface, with the thick layer on each side going on for ever, and with any layer of under 8.5 Å between them as it is. No layer has free carriers. The defect has the lowest form that a search found near its site, from starts that were built by rule or proposed by learned potentials. It's named as it was built, and its bonds show what it became. Only a few of the added and near atoms have a hole. Most near ones were picked for a bond to an added atom or for the largest change of their potential in our DFT code, so they aren't typical. Each charge has the spin that a search for lower electronic states found in our DFT code, and keeps it with the hole. Of the charges that stayed at the defect, those given are up to three that HSE06 has lowest as the Fermi level crosses the gap of Si, with the one at its top, and the neutral one of a bare O vacancy. None under −4 was tried, and those over +4 only for some impurities and added protons. The defect's own images are removed by that model too, with static permittivities, and its cell is lined up with the clean stack at the far atoms. The PAW files are H, Hf_sv_GW, O, P_GW and Si_GW. VASP's warning from BRMIX comes once, as a charged cell's run starts from neutral atoms' densities, and is harmless there. Where mixing didn't settle, a run went on by direct minimisation, and any error from FEXCP is that first try's.", "known_errors": "Against measurements, this study's HSE06 values (r²SCAN's at metals) were off on average by 0.32 eV (28.4%) in 55 shifts of atoms at interfaces or defects (with the right sign in 50 of the 51 of 0.3 eV or more), 0.33 eV (12.1%) in 16 shifts between layers (with the right sign in 16 of the 16 of 0.3 eV or more) and 0.42 eV (42% of a typical shift of 1 eV) in 38 lines counted from another element's or from a metal's Fermi level. Our marks are 25% with nine right signs in ten for each of the first two groups, and 0.5 eV for the third. By those, the first misses. Without GeO₂'s values, whose miss led us to change Ge's PAW file, the first group was 0.29 eV (26.6%) off, and the first misses. 49 more measured values have no calculated one. A measured peak's assignment to a bonding is itself often inferred, and some were measured on another shell, as Ga's and Ge's 3d. Of the shifts in the first two groups, Si's 36 were 0.20 eV (10.8%) off; O's 12 were 0.50 eV (32.1%) off. As a test of the frozen core, HSE06's shifts between gas molecules were set against all-electron ΔSCF in PySCF: P 2p was, on average over 2 shifts, 0.44 eV (8%) too large; Si 2p was, on average over 5 shifts, 0.26 eV (12%) too large; O 1s was, on average over 15 shifts, 0.02 eV (1%) off. In r²SCAN, a cell of twice the area moved six shifts in three clean stacks by up to 0.04 eV (4% of a shift of 1 eV), and a 4 × 4 mesh of k-points by up to 0.01. A shift between two layers includes this model's interface dipole. Its error can only be judged from the band offsets, which have the functional's own error too. In our DFT code's HSE06 its barrier for holes from Si into amorphous HfO₂, as a mean over its interfaces, is 0.20 eV (8%) under the median of 6 laboratories' measurements, which span 0.6 eV. Over this study's defects the size checks average 0.02, 0.03 and 0.07 eV at charges 0, ±1 and ±2 (about 9, 3 and 6% of the initial-state changes), though far-reaching forms have none. At ±3 and ±4, where few have one, the correction for the defect's images averages 0.4 eV (25%). No higher charge has one, so those are the least sure. ", "conventions": "A shift is positive where the binding energy is higher, and counts from a layer's mean line in the clean stack: Si 2p from that of the Si and O 1s from that of the amorphous HfO₂. A mean line is that of the layer's regular inner atoms, with their mean initial state and the mean screening of up to three of them. A shift's initial-state part is that of the core's Kohn–Sham level in the ground state, and its final-state part is the rest, which comes from how the hole is screened. Each binding energy is calculated as a difference from the same line in a gas, and put on an absolute scale by the measured P 2p₃/₂ at 136.87 eV in PH₃ (as given in Perry, J. Am. Chem. Soc., 97, 4899, 1975, on an old scale that is probably about 0.2 eV low), Si 2p at 107.3 eV in SiH₄ (as given in Ozaki, arXiv:1607.05544, 2016) and O 1s at 539.9 eV in H₂O (as given in Huang, J. Chem. Theory Comput., 20, 7990, 2024). A shift uses no measured value. The valence edge of Si is its bulk's, at the layer's middle in the clean stack, in each functional's own bands, and a crystal's includes spin–orbit coupling. Its distance from this cell's last filled level is our DFT code's, with r²SCAN's for PBEsol. A measurement from the Fermi level is higher by that level's height over the edge. An IAO charge is an atom's charge in our DFT code's intrinsic atomic orbitals, in HSE06, without the hole. Atoms keep their numbers in the clean stack. A depth counts from the plane that divides two layers, which an interface's own atoms can lie on either side of. Interface 1 is the upper (001) face of Si under HfO₂. Interface 2 is the lower (001) face of Si under HfO₂. Added atoms follow the last. A change is an atom's binding energy with the defect, less its own in the clean stack. Places in Å count from the defect's centre, with z across the layers.", "mean_lines_of_the_clean_stack": [{"line": "Si 2p", "layer": "Si", "inner_atoms": 72, "of_which_a_hole_counts_in_the_mean": 1, "shift_eV": "the zero", "Si 2p binding energy from the valence edge of Si, eV": {"HSE06": 99.17, "r²SCAN": 99.31, "PBEsol": 99.63}, "standard_deviation_of_their_initial_state_shifts_in_PBEsol_eV": 0.08, "slope_of_the_layer's_initial_state_shifts_along_z_in_PBEsol_eV_per_nm": 0.1, "part of the line that is screening by the other layers, in the continuum model, eV": 0.02}, {"line": "O 1s", "layer": "amorphous HfO₂", "inner_atoms": 57, "of_which_a_hole_counts_in_the_mean": 3, "shift_eV": "the zero", "O 1s binding energy from the valence edge of Si, eV": {"HSE06": 529.99, "r²SCAN": 530.26, "PBEsol": 530.58}, "standard_deviation_of_their_initial_state_shifts_in_PBEsol_eV": 0.27, "slope_of_the_layer's_initial_state_shifts_along_z_in_PBEsol_eV_per_nm": 0.28, "part of the line that is screening by the other layers, in the continuum model, eV": -0.06}], "the_same_atoms_in_the_clean_stack": [{"atom": "Si91", "place": "1.8 Å into the Si from interface 1", "bonds_angstrom": {"Si100": 2.344, "Si83": 2.346, "Si97": 2.347, "Si82": 2.372}, "iao_charge": -0.1, "Si 2p shift, eV": {"HSE06": 0.05, "r²SCAN": 0.04, "PBEsol": 0.02}, "parts_of_PBEsol's_shift_eV": {"initial_state": -0.04, "final_state": 0.06}}, {"atom": "O192", "place": "2.3 Å into the amorphous HfO₂ from interface 1", "bonds_angstrom": {"Hf182": 2.097, "Hf224": 2.124, "Hf154": 2.139}, "bond_angles_degrees": [94, 119, 122], "iao_charge": -0.82, "O 1s shift, eV": {"HSE06": -0.07, "r²SCAN": -0.08, "PBEsol": -0.09}, "parts_of_PBEsol's_shift_eV": {"initial_state": 0.06, "final_state": -0.15}}], "with_the_defect": [{"charge": "0", "net_spin_moment_mu_B": 0, "Fermi levels at which our DFT code's HSE06 has it lowest of the charges that stayed at the defect, in eV over the valence edge of Si where that layer comes nearest, in a gap of 1.13 eV": [0.0, 1.13], "place": "0.5 Å into the Si from interface 1", "new_bonds_angstrom": {"Si91–P238": 2.29, "Si92–P238": 2.31, "Si99–P238": 2.35}, "atoms_with_a_hole": [{"atom": "P238", "which": "added", "place": "0.5 Å into the Si from interface 1", "bonds_angstrom": {"Si91": 2.289, "Si92": 2.315, "Si99": 2.353}, "bond_angles_degrees": [103, 104, 108], "iao_charge": -0.29, "P 2p₃/₂ binding energy from the valence edge of Si, eV": {"HSE06": 128.33, "r²SCAN": 128.5, "PBEsol": 128.77}}, {"atom": "Si91", "which": "bonded to the added P", "place": "1.8 Å into the Si from interface 1", "bonds_angstrom": {"P238": 2.289, "Si83": 2.336, "Si97": 2.373, "Si82": 2.395}, "iao_charge": 0.03, "Si 2p shift, eV": {"HSE06": 0.44, "r²SCAN": 0.42, "PBEsol": 0.36}, "parts_of_PBEsol's_shift_eV": {"initial_state": 0.33, "final_state": 0.03}, "change_eV": {"HSE06": 0.39, "r²SCAN": 0.39, "PBEsol": 0.35}, "parts_of_PBEsol's_change_eV": {"initial_state": 0.38, "final_state": -0.03}}, {"atom": "O192", "which": "3.4 Å from the defect's centre", "place": "2.3 Å into the amorphous HfO₂ from interface 1", "bonds_angstrom": {"Hf182": 2.096, "Hf224": 2.113, "Hf154": 2.144}, "bond_angles_degrees": [94, 118, 122], "iao_charge": -0.81, "O 1s shift, eV": {"HSE06": -0.09, "r²SCAN": -0.09, "PBEsol": -0.11}, "parts_of_PBEsol's_shift_eV": {"initial_state": 0.04, "final_state": -0.15}, "change_eV": {"HSE06": -0.02, "r²SCAN": -0.01, "PBEsol": -0.02}, "parts_of_PBEsol's_change_eV": {"initial_state": -0.02, "final_state": 0.0}}], "near_atoms_angstrom": {"P238": [0.0, 0.0, 0.0], "Si91": [-0.89, 1.65, -1.31], "Si92": [1.79, -0.93, -1.14], "Si99": [-1.62, -1.71, -0.06], "O110": [-1.99, -2.15, 1.45], "O192": [1.86, 0.24, 2.8], "Si84": [0.6, -2.26, -2.7], "Si83": [-2.23, 0.48, -2.82], "Si96": [-3.43, -0.87, -1.35], "Si89": [-0.71, -3.54, -1.24], "O164": [-0.37, 2.65, 2.78], "Si97": [-2.57, 2.91, -0.2], "O112": [2.97, 2.25, 1.2], "Si103": [3.07, -2.43, 0.33], "Si82": [0.51, 3.16, -2.54], "Hf224": [1.63, 2.34, 2.93], "Si87": [3.16, 0.42, -2.6]}, "PBEsol's initial-state changes of the near atoms' lines, with no hole, eV": {"Si91 2p": 0.38, "Si92 2p": 0.33, "Si99 2p": 0.3, "O110 1s": 0.04, "O192 1s": -0.02, "Si84 2p": -0.05, "Si83 2p": -0.03, "Si96 2p": 0.04, "Si89 2p": 0.04, "O164 1s": -0.02, "Si97 2p": 0.04, "O112 1s": -0.01, "Si103 2p": 0.03, "Si82 2p": 0.06, "Hf224 4f": 0.0, "Si87 2p": 0.05}}], "agreement_of_the_functionals_on_the_changes": {"margin": 0.1, "all methods": {"on_each_atom's_sign": {"agree": 1, "disagree": 0, "too_close_to_tell": 1}, "on_each_pair's_order": {"agree": 1, "disagree": 0}}, "r²SCAN against HSE06": {"on_each_atom's_sign": {"agree": 1, "disagree": 0, "too_close_to_tell": 1}, "on_each_pair's_order": {"agree": 1, "disagree": 0}, "mean_difference": 0.005, "mean_absolute_difference_as_percent_of_the_mean_size": 2.4, "mean_absolute_difference_in_changes_between_atoms_as_percent_of_their_mean_size": 2.4}, "PBEsol against HSE06": {"on_each_atom's_sign": {"agree": 1, "disagree": 0, "too_close_to_tell": 1}, "on_each_pair's_order": {"agree": 1, "disagree": 0}, "mean_difference": -0.02, "mean_absolute_difference_as_percent_of_the_mean_size": 9.8, "mean_absolute_difference_in_changes_between_atoms_as_percent_of_their_mean_size": 9.8}}, "median minutes for one hole on 32 CPUs, with each functional starting from the last one's orbitals": {"PBEsol": 7.1, "r²SCAN": 7.4, "HSE06": 34.8}, "run_times": ["single points of the ground state in VASP, in PBEsol, then r²SCAN, then HSE06, 2 runs (236 to 237 atoms): 2,925 to 3,259 s each on 32 vCPUs (AMD EPYC, Intel Xeon).", "single points with a core hole in VASP, in PBEsol, then r²SCAN, then HSE06, 9 runs (236 to 237 atoms): 2,179 to 3,948 s each on 32 vCPUs (AMD EPYC, Intel Xeon)."]}